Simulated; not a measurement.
{"formula": "Co2Ni9Ir", "space_group": "P4/mmm", "property": "electric field gradients and quadrupole couplings", "method": {"name": "r²SCAN", "program": "our DFT code", "known_error": "These runs use our DFT code's usual PAW data, as the ground state did."}, "notes": ["The gradients are for atoms at rest. Vzz is the tensor's principal value of largest size. A coupling is the size of eQVzz/h, for the isotope's tabulated quadrupole moment Q (Stone, IAEA, INDC(NDS)-0833, 2021). A site's number counts its element's sites in the structure's order.", "Spin–orbit coupling is left out, which can move the gradients at and beside Ir. In our tests it moved some heavy elements' by next to nothing, and Bi's in Bi₂Se₃ by over half.", "The gradients are those of the magnetic state, whose order, uneven filling of the orbitals or slight distortion can give a site a gradient or an asymmetry that the structure's symmetry forbids. Where it makes a site's atoms differ, the largest is given. An NQR line leaves out the hyperfine field of that order, which would split it.", "The remaining notes are on the crystal's structure and ground state.", "r²SCAN puts the magnetic metals Cr, Fe and Co too low in energy beside many of their compounds, so one that has been made can seem unstable, most of all where that element is among its competing phases.", "The magnetic orders were compared without spin–orbit coupling, which is strong on Ir, and can change which is lowest.", "r²SCAN can give a metal moments that are too large, or that the real one lacks, and can choose the wrong order."], "caution": "Some of these results are doubtful; see the notes after them.", "values": {"sites": {"Co": {"Vzz_1e21_V_per_m2": 5.28, "asymmetry": 0.0, "isotope": "59Co", "quadrupole_coupling_size_MHz": 53.6, "highest_NQR_line_MHz": 11.5}, "Ni1": {"Vzz_1e21_V_per_m2": 0.96, "asymmetry": 0.0, "isotope": "61Ni", "quadrupole_coupling_size_MHz": 3.75, "highest_NQR_line_MHz": 1.88}, "Ni2": {"Vzz_1e21_V_per_m2": -1.56, "asymmetry": 0.87, "isotope": "61Ni", "quadrupole_coupling_size_MHz": 6.12, "highest_NQR_line_MHz": 3.42}, "Ni3": {"Vzz_1e21_V_per_m2": 2.29, "asymmetry": 0.0, "isotope": "61Ni", "quadrupole_coupling_size_MHz": 8.98, "highest_NQR_line_MHz": 4.49}, "Ni4": {"Vzz_1e21_V_per_m2": 1.7, "asymmetry": 0.24, "isotope": "61Ni", "quadrupole_coupling_size_MHz": 6.65, "highest_NQR_line_MHz": 3.36}, "Ir": {"Vzz_1e21_V_per_m2": -3.29, "asymmetry": 0.0, "Vzz_axis": "along c", "isotope": "191Ir", "quadrupole_coupling_size_MHz": 65.0, "highest_NQR_line_MHz": 32.5}}}, "structure": {"cell": {"a": 3.564, "c": 10.375}, "sites": [["Co", "2g", 0, 0, 0.3386], ["Ni", "1c", 0.5, 0.5, 0], ["Ni", "2e", 0, 0.5, 0.5], ["Ni", "2h", 0.5, 0.5, 0.337], ["Ni", "4i", 0, 0.5, 0.1752], ["Ir", "1a", 0, 0, 0]], "relaxed_in": "r²SCAN", "starting_structure": "a calculated one from the Alexandria database"}, "ground_state": {"method": "r²SCAN", "program": "our DFT code", "energy_above_hull_meV_per_atom": 33, "magnetic_order": "ferromagnetic"}, "notes_on_the_results": {"notes": ["At Ir, a coarser mesh of k-points changes the gradient by 13%.", "By Löwdin's projections in our DFT code, Ir's d orbitals hold 8.15 electrons, and dxy + dx²−y² − (dxz + dyz)/2 − dz² is −0.03, with z along the axis of Vzz. These counts move charge from anions to cations, so they compare only between sites with like neighbours, and to about 0.03 electron. A positive imbalance makes Vzz more positive, but uneven p orbitals, which aren't counted, often outweigh it.", "The gradient at Ir is less sure than the known error says.", "The gradient at Ni1, Ni2, Ni3 and Ni4 is less sure than the known error says. In our repeats of gradients over 0.3 × 10²¹ V/m² that passed our other checks, our DFT code's and VASP's sizes differed by over a quarter at 17 of 48 sites of Ni, against 4% of the sites of most other elements.", "At Co, Ni1, Ni2, Ni3 and Ni4, a coarser mesh of k-points may change the gradient by up to a quarter, or by 0.04 × 10²¹ V/m² where it is small.", "Where the asymmetry is near 1, Vzz's sign and axis say little."]}, "run_times": {"this_property": ["Our DFT code, r²SCAN single point with electric field gradients (12 atoms, 1,352 k-points, spin-polarised): 2.1 min on 16 vCPUs (Intel Xeon).", "Our DFT code, r²SCAN single point with electric field gradients on a coarser k-mesh as a check (12 atoms, 726 k-points, spin-polarised): 4.5 min on 4 vCPUs (Intel Xeon).", "Our DFT code, r²SCAN single point (12 atoms, 784 k-points, spin-polarised): 60 s on 16 vCPUs (AMD EPYC).", "Together these used 68 vCPU-minutes."]}}